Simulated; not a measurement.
{"formula": "NiAuTe4", "space_group": "P2/m", "property": "magnetic ground state among collinear orders", "method": {"name": "r²SCAN+rVV10", "program": "dft", "known_error": "On metals of V to Ni other than oxides and halides in our tests, it told rightly whether a magnet has a net moment or is an antiferromagnet in 82 of 96, made strong magnets' net moments 14% too large on average, and gave moments to 13 of 22 that have no magnetic order. Its competing phases and elements may have used any of our builds. Put on one zero, their energies agreed within 0.13 meV per atom in nine of ten, but about one magnetic run in fifty ended in another state."}, "notes": ["The moments are spins alone, and a site's is that within a sphere whose radius is about 0.4 of its atom's shortest bond.", "The polarisation is averaged over about 0.1 eV.", "Moments that are too large can reverse the polarisation's sign, as they do in iron.", "The values leave out spin–orbit coupling.", "In our tests, without rVV10, r²SCAN made most magnetic metals' net moments too large, a few by over half. A weak moment can be several times too large, and even a large one may not be real."], "caution": "Some of these results are doubtful; see the notes after them.", "values": {"magnetic_order": "ferromagnetic", "kind_of_order_is_decided_in_this_method": false, "net_moment_μB_per_formula_unit": 0.38, "magnetisation_T": 0.03, "site_moments_μB": {"Ni": 0.29}, "spin_polarisation_at_fermi_level_percent": 8, "list_of_orders": [{"order": "parallel spins", "energy_meV_per_magnetic_atom": -4.8}, {"order": "spins opposed in none of the Ni–Ni pairs at 5.18 Å and all at 7.19 Å", "energy_meV_per_magnetic_atom": -4.5}, {"order": "no moments", "energy_meV_per_magnetic_atom": 0}]}, "structure": {"cell": {"a": 5.19, "b": 3.99, "c": 7.213, "beta": 89.47}, "sites": [["Ni", "1a", 0, 0, 0], ["Au", "1f", 0, 0.5, 0.5], ["Te", "2m", 0.2468, 0, 0.6843], ["Te", "2n", 0.2807, 0.5, 0.126]], "relaxed_in": "r²SCAN+rVV10", "starting_structure": "a calculated one, made by putting other elements into a structure from the Materials Project or the Crystallography Open Database and relaxing it with the learned potential PET-OMat"}, "ground_state": {"method": "r²SCAN+rVV10", "program": "dft", "energy_above_hull_meV_per_atom": 25}, "notes_on_the_results": {"notes": ["By their coarse meshes of k-points, the list's energies can be several meV off.", "The magnetic order is undecided, since the lowest states are too close to rank with confidence. One of them has opposed spins and no net moment, and the values are for another. DFT often gives a metal weak moments that the real one lacks, so this one's may not be real.", "This is the lowest state found from ten collinear starts. The list's distances and energies, per Ni, are from rougher runs with fewer k-points, on the structure relaxed from parallel spins. With the two compared states relaxed and with the full k-points, the best other state lies 0.6 meV per Ni higher.", "Its states at the Fermi level have no value with spin–orbit coupling, since the ground state and the further runs with it and without it don't all have the same net moment, which may or may not be the coupling's doing."]}}